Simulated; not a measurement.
{"formula": "C15H12N4", "space_group": "P-1", "property": "orbital make-up of the electronic states", "method": {"name": "r²SCAN+rVV10, with Löwdin's projections of the states", "program": "our DFT code", "known_error": "In our tests on 61 crystals, our DFT code and VASP agreed within 0.05 eV on a centre and 1 point on a share nine times in ten, but another choice of orbitals often changes a share by 10 to 60% of itself, and typically moves a centre by 0.1 eV, or by 0.3 for an early metal's d and 0.7 for a metal's p."}, "notes": ["Our DFT code projects the states on free atoms' orbitals, made orthogonal by Löwdin's method, and our own script averages over energy, so counts and shares are approximate.", "A shell's centre is the mean energy of the middle 80% of its filled states, over all its element's atoms, and its marks are the means around their 10% and 90% points. Its count includes its share of the bonds, so a formally empty shell has one too.", "What a shell has below the lowest energy that is counted, as in the 2s bands of N, O and F, is left out, so its count can be short.", "Energies are from the valence-band top, and states are counted down to −12 eV. A shell may have gaps between its marks, so its centre is a mean and needn't be a level. Weight in a distant band can pull a mark far out, and the centre too.", "The shares of the highest filled and the lowest empty state are means over any states that are degenerate with them. Those within 0.3 eV can differ, since a flatter band nearby can outweigh that state.", "The rest of the states lies in shells that aren't named, such as most elements' outer s, or in no orbital, as between the atoms.", "The remaining notes are on the crystal's structure and ground state.", "In a crystal of molecules, the gap in r²SCAN+rVV10 was typically 35 to 45% narrower than by G₀W₀ in our tests."], "values": {"filled_shells": {"C 2p": {"electrons_per_atom": 2.8, "centre_eV": -4.16, "lower_mark_eV": -9.2, "upper_mark_eV": -0.6}, "H 1s": {"electrons_per_atom": 0.7, "centre_eV": -4.66, "lower_mark_eV": -9.5, "upper_mark_eV": -1.6}, "N 2p": {"electrons_per_atom": 3.5, "centre_eV": -2.59, "lower_mark_eV": -6.6, "upper_mark_eV": -0.3}}, "shares_within_0.3_eV_of_the_valence_band_top_percent": {"C 2p": 52, "N 2p": 37, "H 1s": 3, "the rest": 7}, "shares_within_0.3_eV_of_the_conduction_band_bottom_percent": {"C 2p": 63, "N 2p": 31, "H 1s": 1, "the rest": 4}, "shares_of_the_highest_filled_state_percent": {"N 2p": 51, "C 2p": 35, "H 1s": 3, "the rest": 11}, "shares_of_the_lowest_empty_state_percent": {"C 2p": 62, "N 2p": 31, "H 1s": 2, "the rest": 5}}, "structure": {"cell": {"a": 6.606, "b": 8.788, "c": 10.667, "alpha": 90.37, "beta": 103.27, "gamma": 99.64}, "sites": [["C", "2i", 0, 0.0255, 0.2505], ["C", "2i", 0.2023, 0.1467, 0.2854], ["C", "2i", 0.2052, 0.9084, 0.785], ["C", "2i", 0.2279, 0.2532, 0.1787], ["C", "2i", 0.232, 0.8065, 0.679], ["C", "2i", 0.2433, 0.1979, 0.0591], ["C", "2i", 0.2374, 0.65, 0.6956], ["C", "2i", 0.2359, 0.4118, 0.195], ["C", "2i", 0.2571, 0.2997, 0.9609], ["C", "2i", 0.253, 0.8638, 0.56], ["C", "2i", 0.2536, 0.5037, 0.0909], ["C", "2i", 0.2616, 0.561, 0.5933], ["C", "2i", 0.2699, 0.4002, 0.6101], ["C", "2i", 0.2692, 0.6677, 0.1071], ["C", "2i", 0.2772, 0.7648, 0.4643], ["H", "2i", 0.0059, 0.0492, 0.6686], ["H", "2i", 0.0091, 0.9516, 0.1701], ["H", "2i", 0.208, 0.2144, 0.3728], ["H", "2i", 0.2116, 0.8437, 0.8725], ["H", "2i", 0.2275, 0.5977, 0.7866], ["H", "2i", 0.2437, 0.0759, 0.0426], ["H", "2i", 0.2321, 0.4642, 0.2869], ["H", "2i", 0.2655, 0.2581, 0.8665], ["H", "2i", 0.2532, 0.9855, 0.5431], ["H", "2i", 0.2957, 0.8075, 0.3716], ["H", "2i", 0.3383, 1.0052, 0.806], ["H", "2i", 0.3362, 0.085, 0.3066], ["N", "2i", 0.2601, 0.4508, 0.9739], ["N", "2i", 0.2769, 0.2711, 0.6264], ["N", "2i", 0.2805, 0.6146, 0.4785], ["N", "2i", 0.286, 0.8001, 0.1218]], "relaxed_in": "r²SCAN+rVV10", "starting_structure": "a measured one from the Crystallography Open Database"}, "ground_state": {"method": "r²SCAN+rVV10", "program": "our DFT code", "energy_above_hull_meV_per_atom": 247, "magnetic_order": "none"}, "notes_on_the_results": {"notes": ["The remaining notes are on the crystal's structure and ground state.", "Its volume ends 7% smaller than in the measured structure from which it began. The calculation leaves out thermal and zero-point expansion."]}, "run_times": {"this_property": ["Our DFT code, r²SCAN+rVV10 single point with density of states (62 atoms, 36 k-points, 378-point k-mesh for the density of states): 2.3 min on 16 vCPUs (AMD EPYC)."]}}